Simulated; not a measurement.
{"formula": "Ba3NF3", "space_group": "P2_1/m", "property": "point defect", "of": {"defect": "La on Ba's site", "site": ["Ba", "2e", 0.0831, 0.25, 0.3677]}, "method": {"name": "HSE06 supercell at one k-point, with the atoms held where r²SCAN left them after a search in PBEsol, and corrected for its size", "program": "VASP 6.6.1, with our DFT code for the band gap and the permittivities, and pydefect 0.10.1 for the correction"}, "notes": ["Charges from +1 to −1 were calculated, in a supercell of 56 atoms whose images lie 11.1 Å apart. There, at one mean-value k-point, away from Γ, VASP relaxed twelve defect structures with PBEsol, and then, with r²SCAN, the best at each charge that the defect held. A relaxation stops, often at its first step in the second functional, once it is predicted to gain under 4 meV more in the first or 8 meV in the second, and that gain is counted. One that runs out of steps may have up to 50 meV left. The size correction (after Kumagai and Oba) uses a static permittivity of 14 to 37 by axis. Of three sites it is on the one that is lowest at a charge of +1, by 0.26 and 0.82 eV in PBEsol. Its other charges were started only there, and on another site its levels may differ.", "Only the nearest neighbours are listed, so longer bonds may be left out.", "A shallow level's depth isn't the hybrid's own, since the model takes its mass and permittivity from the study in r²SCAN.", "The remaining notes are on the crystal's structure and ground state.", "The gap in r²SCAN is typically 20 to 30% too narrow, by our tests."], "caution": "Some of these results are doubtful; see the notes after them.", "structure": {"cell": {"a": 7.602, "b": 4.052, "c": 10.602, "beta": 102.14}, "sites": [["Ba", "2e", 0.0831, 0.25, 0.3677], ["Ba", "2e", 0.2247, 0.25, 0.9244], ["Ba", "2e", 0.5933, 0.25, 0.3453], ["N", "2e", 0.1675, 0.25, 0.657], ["F", "2e", 0.0103, 0.25, 0.108], ["F", "2e", 0.5544, 0.25, 0.0977], ["F", "2e", 0.6478, 0.25, 0.6053]], "relaxed_in": "r²SCAN", "starting_structure": "a calculated one from the Alexandria database"}, "values": {"host_band_gap_eV": 2.27, "stable_charges": [1, 0], "transition_levels": [{"charges": "+1/0", "above_valence_band_eV": 2.26, "below_conduction_band_eV": 0.01, "kind": "shallow donor"}]}, "ground_state": {"method": "r²SCAN", "program": "our DFT code", "energy_above_hull_meV_per_atom": 41, "magnetic_order": "none"}, "notes_on_the_results": {"notes": ["VASP then ran HSE06 on two of the defect's structures and on the perfect cell, with the atoms held. Those are the states that were stable in r²SCAN or might become so, with any other spin that lay lowest in PBEsol but that neither of the two could hold, and the hybrid hasn't tested any other charge. The valence-band top is the perfect cell's highest level, moved by r²SCAN's step from its k-point to the true top, and the gap of 2.3 eV is HSE06's by our DFT code.", "As the Fermi level rises through the gap, the defect's charge goes from +1 to 0. (+1/0) is shallow: no deeper state of its electron was found, and a hydrogen-like model with a calculated band mass of 0.67 free-electron masses binds it by roughly 0.014 eV. No negative state was found to be stable in the gap.", "Counting from the valence-band top, the study from r²SCAN's energies, in the same gap, has (+1/0) shallow, about 0.014 eV from the conduction-band bottom by a hydrogen-like model.", "At a charge of +1, it has 3 N at 2.40 Å and 3 F at 2.67 to 2.94 Å, where Ba had 3 F at 2.69 to 2.85 Å and 3 N at 2.76 to 3.00 Å.", "In HSE06 some of the charge is in a band at a charge of 0, so that state is left out.", "Where La has a partly filled d or f shell, its levels are less sure, since its structures and spins come from semilocal functionals, and a hybrid too can misplace such a shell. At a charge of −1 the extra electrons spread widely from each of the search's usual starting structures that settled in PBEsol, whose conduction band lies too low. So four distorted starting structures were relaxed again at a k-point where that band lies 0.37 eV higher. None gave a settled structure with those electrons localised in the gap. A DX centre isn't ruled out.", "These further numbers aren't settled. A state at a charge of 0 isn't counted, since some of the charge is in a band. If it is counted, then by HSE06's own states, at +1 and 0, (+1/0) lies 0.07 eV inside the conduction band. The energy of so spread an electron depends on the cell. At its one k-point, the perfect crystal's lowest empty level lies 0.28 eV above the conduction-band bottom, and the electron gains up to 0.10 eV by exchange with itself."], "on_the_method": {"known_error": "Twenty donors' levels were 0.13 eV from measured ones on average, but the eight deeper than 0.1 eV were 0.3 off and the worst 1.2."}}, "run_times": {"this_property": ["Our DFT code, r²SCAN single point (14 atoms, 30 k-points): 10 s on 4 vCPUs (Intel Xeon).", "Our DFT code, HSE06 single point with band energies (14 atoms, 30 k-points, bands at 5 k-points): 84 s on 16 vCPUs (AMD EPYC).", "Our DFT code, r²SCAN single point with band energies (14 atoms, 70 k-points, bands at 4 k-points): 17 s on 4 vCPUs (Intel Xeon).", "Our DFT code, r²SCAN DFPT Γ-point phonons, permittivity and Born charges with their ground state (14 atoms, 48 k-points, further k-points of its own for the field's response): 52 s on 16 vCPUs (AMD EPYC).", "pydefect, finite-size charge corrections, 12 runs: 2 to 3 s each on 4 vCPUs (AMD EPYC), summing to 33 s.", "Its runs, timed or not, include those on the perfect crystal, and the semilocal search for the defect's structures."]}}